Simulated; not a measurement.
{"formula": "C10H8N2O2", "space_group": "C2/c", "property": "Bader charges", "method": {"name": "r²SCAN+rVV10, with Bader's analysis of the density", "program": "our DFT code", "known_error": "In our tests on over 100 crystals, our DFT code's and VASP's mean charges of an element differed by 0.01 e in the median, and by about 0.3 e at most, in perchlorates, where our DFT code's match a calculation with all the electrons."}, "notes": ["Sites are numbered by element in the order of the structure's list, and are given only where an element's atoms differ by 0.05 e or more.", "A Bader charge is not an oxidation state: in a salt it's usually smaller, and in an alloy it also counts how the atoms share the space.", "Our own script averages the atoms' charges, and gives any maximum of the density on a bond between two like atoms of a non-metal or metalloid to those atoms.", "The remaining notes are on the crystal's structure and ground state.", "In a crystal of molecules, the gap in r²SCAN+rVV10 was typically 35 to 45% narrower than by G₀W₀ in our tests."], "values": {"mean_charges_e": {"C": 0.16, "H": 0.12, "O": -0.62, "N": -0.65}, "charges_of_unlike_sites_e": {"C1": 0.43, "C2": 0.37, "C3": 0.0, "C4": 0.0, "C5": 0.0, "H1": 0.17, "H2": 0.13, "H3": 0.08, "H4": 0.08}, "mean_basin_volumes_Å3": {"C": 10.1, "H": 5.6, "O": 14.9, "N": 9.0}}, "structure": {"cell": {"a": 12.314, "b": 5.367, "c": 12.236, "beta": 107.22}, "sites": [["C", "8f", 0.0377, 0.0074, 0.2137], ["C", "8f", 0.0954, 0.2089, 0.0684], ["C", "8f", 0.1137, 0.1845, 0.7163], ["C", "8f", 0.1746, 0.0246, 0.0731], ["C", "8f", 0.1845, 0.1765, 0.6469], ["H", "8f", 0.0793, 0.3653, 0.0094], ["H", "8f", 0.115, 0.3387, 0.7739], ["H", "8f", 0.2279, 0.0369, 0.017], ["H", "8f", 0.2468, 0.3208, 0.6508], ["O", "8f", 0.0518, 0.3642, 0.3726], ["N", "8f", 0.0263, 0.1995, 0.1371]], "relaxed_in": "r²SCAN+rVV10", "starting_structure": "a measured one from the Crystallography Open Database"}, "ground_state": {"method": "r²SCAN+rVV10", "program": "our DFT code", "energy_above_hull_meV_per_atom": 383, "magnetic_order": "none"}, "notes_on_the_results": {"notes": ["The remaining notes are on the crystal's structure and ground state.", "Its volume ends 6% smaller than in the measured structure from which it began. The calculation leaves out thermal and zero-point expansion."]}, "run_times": {"this_property": ["Our DFT code, r²SCAN+rVV10 single point with Bader charges (44 atoms, 120 k-points): 24 s on 16 vCPUs (Intel Xeon)."]}}